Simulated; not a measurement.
{"material": "rutile TiO₂ with 3 V for Ti and 1 Li for Ti in 16 formula units, in the lowest arrangement found, stress-free", "wanted": "its permittivity, soft modes and gap, as a capacitor's dielectric", "series": ["rutile TiO₂ with 3 M for Ti and 1 Li for Ti in 16 formula units, in the lowest arrangement found, stress-free: M changes"], "method": "Plane-wave PAW DFT in VASP 6.6.1 (a patched build, r10), at 0 K and without spin, in a neutral periodic cell, Ti₁₂V₃LiO₃₂. It has a cutoff of 600 eV, mostly the GW potentials, a correction for Pulay stress, and 8 k-points, moved a quarter of a step off Γ. The learned potential PET-MAD relaxed all 90 distinct arrangements of the added and missing atoms. It then searched for distortions from 222 shaken starts, and PBEsol relaxed its lowest 6 minima and went on from the lowest. The arrangements had two searches, of which the second and longer favoured symmetric ones, and replaced the first only if PBEsol put it 3 meV per formula unit lower. As the cell repeats, its added V and Li atoms form endless rows of sites under 4.7 Å apart. Each functional relaxed the atoms and the lattice itself, and went on downhill wherever a vibration at Γ was unstable, alone or with a strain, whose stiffness was taken from the learned potential. So only distortions with this cell's period were tried. Force constants are by central differences: along all 141 directions in PBEsol, and along the soft and polar ones (19 in r²SCAN+rVV10 and 22 in the LDA) in the others, with PBEsol's between the rest. Optical permittivities and Born charges are by perturbation theory, which VASP doesn't have for meta-GGAs. So each permittivity that is labelled r²SCAN+rVV10 has that functional's structure and forces, but PBEsol's optical part and Born charges on that structure. For fields of 1 MV/cm, the atoms are relaxed at fixed strain under the field's forces on their zero-field Born charges, with the symmetry that the field leaves. Gaps are on a finer mesh through Γ. A hybrid's is for the r²SCAN+rVV10 structure, as PBEsol's gap there plus the hybrid's change from it on a coarse mesh. The dielectric-dependent hybrid is PBE0 with its share of exact exchange set to 1 over PBEsol's mean optical permittivity there.", "definitions": "Permittivities are relative and at fixed strain, for one domain with classical ions at 0 K, and have no part from moving walls, hopping defects or carriers. a, b and c are the conventional axes of the ideal rutile structure, as this cell deforms them. Where it shears them, values along a, b and c are along the three perpendicular directions that lie nearest to them. A mean is a third of the trace. A numerical range is for every force constant being 0.1 eV/Å² stiffer or softer, and a permittivity is given as over a value where a direction that carries a dipole is too flat to resolve. The permittivity between two fields is the change in electric displacement over the change in field, each applied to the relaxed cell. An axis's soft mode is the lowest transverse vibration that gives at least a tenth of the ions' permittivity along it, or else the one that gives most. Where several give about a tenth, a slight change in the forces can change which that is. A negative frequency is an imaginary one. A polar distortion is one that allows a polarisation which the ions on their ideal sites wouldn't, and may be only a dopant's off-centring. Shifts are from the nearest ideal sites, less the anions' mean shift. Their polarisation has no part from the electrons, and includes that of the atoms that move around a dopant or vacancy, which isn't ferroelectricity. Space groups hold within 0.012 Å, and coordinations are Hoppe's effective ones. A cell's framework is the bonds of the cations on Ti's sites, up to 1.3 times each one's mean length. The cell counts as its phase while it keeps most of the ideal framework's bonds, gains few others, and keeps roughly its shape, so it may be tilted, distorted, or rebuilt around a dopant.", "known_errors": ["Against measurements, where the first method is judged by marks that were set beforehand. In these checks alone, a cell with any polar distortion counts as having a 1/ε of 0, since none of the measured crystals is ferroelectric.", "1/ε of rutile, anatase, SnO₂ and GeO₂ at room temperature, in r²SCAN+rVV10, PBEsol and the LDA: 7 values are off by a mean 27%, 31% and 21%, or with signs −23%, −31% and −19% (mark 20%). That misses.", "1/ε of rutile, titanates and BaZrO₃ under 50 K, in r²SCAN+rVV10, PBEsol and the LDA: 6 values are off by a mean 32%, 49% and 31%, or with signs −27%, −49% and −2.7% (mark 20%). That misses.", "1/ε between undoped oxides or their axes, in r²SCAN+rVV10, PBEsol and the LDA: 20 changes are off by 23%, 24% and 26% of their mean size (mark 50%); the sign is right in 20, 20 and 20 of 20 (mark 80%). That passes. Scored again afterwards, with each polar cell's own permittivity: 20 changes are off by 24%, 26% and 26% of their mean size; the sign is right in 20, 19 and 20 of 20.", "1/ε with doping or alloying, in rutile, perovskites and MgO, where Al in rutile has only a sign, in r²SCAN+rVV10, PBEsol and the LDA: 7 changes are off by 132%, 122% and 136% of their mean size (mark 50%); the sign is right in 8, 5 and 7 of 10 (mark 80%). That misses. Scored again afterwards, with each polar cell's own permittivity: 7 changes are off by 62%, 72% and 63% of their mean size; the sign is right in 8, 6 and 7 of 10.", "SrTiO₃'s permittivity between ±1 MV/cm at room temperature, from a fit that is probably extrapolated, and which of two directions in rutile a field lowers more, in r²SCAN+rVV10, PBEsol and the LDA: 1 value is off by 39%, 54% and 17%, or with signs 39%, 54% and 17% (mark 30%); the sign is right in 1, 1 and 1 of 1 (mark 100%). That misses.", "Undoped oxides' soft modes at room temperature, in r²SCAN+rVV10, PBEsol and the LDA: 11 values are off by a mean 17%, 27% and 15%, or with signs −14%, −27% and −9% (mark 15%). That misses.", "Undoped oxides' lattice constants at room temperature, in r²SCAN+rVV10, PBEsol and the LDA: 12 values are off by a mean 0.2%, 0.3% and 1.2%, or with signs −0.2%, −0.3% and −1.2% (mark 0.5%). That passes.", "Undoped oxides' optical permittivity, which for the first method is PBEsol's on its structure, in r²SCAN+rVV10, PBEsol and the LDA: 7 values are off by a mean 15%, 16% and 15%, or with signs 15%, 16% and 15% (mark 10%). That misses.", "Undoped oxides' gaps, mostly optical ones, in HSE06, the dielectric-dependent hybrid, r²SCAN+rVV10, PBEsol and the LDA: 18 values are off by a mean 8%, 6%, 29%, 42% and 40%, or with signs −2.6%, 3.0%, −29%, −42% and −40% (mark 10%); 11 changes are off by 38%, 20%, 38%, 48% and 43% of their mean size (mark 50%); the sign is right in 10, 11, 10, 9 and 10 of 11 (mark 80%). That passes.", "Undoped rutile TiO₂ is much too soft here. Its permittivity in r²SCAN+rVV10 is about 270 along a and 440 along c, against a measured 90 and 167 at room temperature, and 115 and 251 at 4 K (Samara and Peercy). So it probably turns polar too readily with strain or dopants. In PBEsol even the stress-free crystal distorts, by its vibration at (½, ½, ¼), which the real one doesn't.", "A ferroelectric cell's permittivity is that of one frozen domain. So a dopant or strain that makes it more polar can lower it here, and yet raise it at room temperature, by bringing the Curie point nearer. No such permittivity has a check against measurements.", "A finer k-mesh moved a soft mode's force constant by up to 0.1 eV/Å² in rutile, anatase and SrTiO₃, which is about 3% of a permittivity of 100, and 30% of one of 1,000. Equivalent axes can differ by as much. Four cases were repeated whole on finer meshes, which moved their gaps by under 1%.", "In the first 63 repeats in Quantum ESPRESSO, with other potentials, PBEsol's 1/ε differed by a median 3%. Soft crystals differed more: KTaO₃'s permittivity was about 330 here and 2,500 there, and BaO's 109 and 75.", "A doped cell is one arrangement, and not an average over them. So the arrangement, and the cell's shape, can decide the sign of a change, and of a trend with the share.", "The learned potential slightly favours polar forms. Of the first 135 cells that were searched again from another seed, two ended lower, by 1 and 4 meV per formula unit. "], "doubts": ["Some of these results are doubtful; see the notes after them."], "principal_static_permittivities": {"PBEsol": [118, 143, 214], "LDA": [84.7, 157, 293]}, "its_share_of_the_ions'_permittivity": {"PBEsol": [0.16, 0.19, 0.28], "LDA": [0.5, 0.5, 0.19]}, "the_cell's_lowest_and_highest_optical_vibration_per_cm": {"PBEsol": [61, 923]}, "gap_eV": {"PBEsol": 1.46, "LDA": 1.37, "HSE06": 2.85, "dielectric-dependent hybrid": 2.55}, "dielectric-dependent_hybrid's_share_of_exact_exchange": 0.133, "space_group": {"r²SCAN+rVV10": "P1, with a polar distortion", "PBEsol": "P1, with a polar distortion", "LDA": "Cm, whose arrangement is itself polar"}, "a_b_c_A": {"PBEsol": [4.595, 4.596, 2.925], "LDA": [4.548, 4.548, 2.901]}, "angles_deg": {"PBEsol": [90.1, 89.9, 90.7], "LDA": [90.0, 90.0, 90.7]}, "volume_per_formula_unit_A3": {"PBEsol": 30.88, "LDA": 30.01}, "polarisation_of_the_ions'_shifts_by_formal_charges_uC_per_cm2": {"PBEsol": 20.0, "LDA": 16.2}, "changes": {"from": "rutile TiO₂, stress-free", "the gap, in eV": {"PBEsol": -0.41, "LDA": -0.47, "HSE06": -0.55, "dielectric-dependent hybrid": -0.45, "methods_agree_on_the_sign": "yes"}}, "notes_on_the_results": {"doubts": ["The cell has a polar distortion in r²SCAN+rVV10 and PBEsol but not in the LDA, so their static permittivities may lie on opposite sides of a polar instability.", "In PBEsol a field of 1 MV/cm polarises it over 50% more than its static permittivity would, so it's probably driven into or near another form, and may not come back.", "In r²SCAN+rVV10, PBEsol and the LDA the cell is polar, so its permittivity may be a frozen ferroelectric's, and far from that at room temperature."]}, "run_times": ["a search with the learned potential PET-MAD, 3 runs (48 atoms): 283 to 510 s each on 16 vCPUs (AMD EPYC, Intel Xeon).", "a search with the learned potential PET-MAD, 3 runs (48 atoms): 378 to 512 s each on 32 vCPUs (AMD EPYC).", "PBEsol relaxation in VASP, 19 runs (48 atoms): 148 to 1,232 s each on 32 vCPUs (AMD EPYC, Intel Xeon).", "PBEsol forces on displaced atoms in VASP, 35 runs (48 atoms): 1,060 to 3,052 s each on 32 vCPUs (AMD EPYC, Intel Xeon).", "r²SCAN+rVV10 relaxation in VASP, 6 runs (48 atoms): 473 to 2,684 s each on 32 vCPUs (AMD EPYC, Intel Xeon).", "PBEsol permittivity and Born charges by perturbation theory in VASP, 3 runs (48 atoms): 1,716 to 3,185 s each on 32 vCPUs (AMD EPYC, Intel Xeon).", "r²SCAN+rVV10 forces on displaced atoms in VASP, 17 runs (48 atoms): 928 to 2,511 s each on 32 vCPUs (AMD EPYC, Intel Xeon).", "r²SCAN+rVV10 relaxation under constant forces in VASP, 5 runs (48 atoms): 1,907 to 2,977 s each on 32 vCPUs (AMD EPYC, Intel Xeon).", "r²SCAN+rVV10 levels on a fine mesh in VASP (48 atoms): 1,172 s on 32 vCPUs (AMD EPYC).", "PBEsol relaxation under constant forces in VASP, 3 runs (48 atoms): 653 to 1,269 s each on 32 vCPUs (AMD EPYC, Intel Xeon).", "PBEsol levels on a fine mesh in VASP, 4 runs (48 atoms): 820 to 1,267 s each on 32 vCPUs (AMD EPYC, Intel Xeon).", "LDA relaxation in VASP, 3 runs (48 atoms): 233 to 1,407 s each on 32 vCPUs (AMD EPYC).", "LDA forces on displaced atoms in VASP, 7 runs (48 atoms): 275 to 2,217 s each on 32 vCPUs (AMD EPYC, Intel Xeon).", "LDA permittivity and Born charges by perturbation theory in VASP (48 atoms): 3,415 s on 32 vCPUs (AMD EPYC).", "LDA relaxation under constant forces in VASP, 2 runs (48 atoms): 741 to 769 s each on 32 vCPUs (AMD EPYC, Intel Xeon).", "LDA levels on a fine mesh in VASP (48 atoms): 941 s on 32 vCPUs (AMD EPYC).", "HSE06 single point in VASP, 3 runs (48 atoms): 1,567 to 1,713 s each on 32 vCPUs (AMD EPYC).", "dielectric-dependent hybrid single point in VASP (48 atoms): 1,319 s on 32 vCPUs (Intel Xeon)."]}